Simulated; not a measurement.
{"material": "amorphous Si₀.₉B₀.₁O₁.₁₉N₀.₅₁ on 4H-SiC", "family": "amorphous insulators on GaN and silicon carbide", "design": {"channel": "4H-SiC", "host": "Si", "guest": "B", "share": 0.1, "nitrogen": 0.3}, "what": "one periodic stack of amorphous Si₀.₉B₀.₁O₁.₁₉N₀.₅₁ and 4H-SiC(0001), with two interfaces", "formula": "B4C120H24N24O56Si157", "method": "Quenched from the melt with the learned potential PET-MAD, and partly relaxed in r²SCAN with the channel's inner planes held. The barriers use this stack's line-up, HSE06 edges for the channel, and dielectric-dependent PBE0 edges for the vibrating glass. The channel is two mirrored halves, whose backs are capped with hydrogen and face each other across a gap.", "check_against_measurements": {"summary": "Barriers for holes were compared with 18 photoemission values from three groups, mostly of simple oxides on GaN. A change of insulator within one group's values was 0.63 eV off, against 1.03 eV for predicting no change, but among the metal oxides alone it was hardly better than predicting no change. Barriers for electrons failed the same check (1.6 eV off, no better than no change), and oxynitrides, the interface's own dipole and the other properties are unchecked.", "properties": {"barrier for holes": {"bar": "missed, with an error in a change of 0.63 eV, where 0.5 was allowed and predicting no change gives 1.03", "least_change_taken_as_resolved": "0.65 eV"}}, "failed": {"barrier for electrons": "an error in a change of 1.63 eV, against a bar of 0.50 and 1.60 for predicting no change"}}, "known_limit": "Against 12 measured cases on GaN and SiC, ten of this method's conduction edges were within about 0.8 eV, as often high as low. MgO's was about 3 eV too low, and that of an oxide of Al and Ti 1.5 eV too high. So a change in the barrier for electrons between insulators was no better than predicting none.", "caveats": ["By our own rule, a cell is partly crystallised if its cations' strongest Bragg peak is over half a perfect crystal's. Glassy ones have 0.15 to 0.4 of it, and some lie between.", "The hybrid's gaps of these glasses can miss those of real films by about 2 eV either way. Silica's is 9.9 eV against a measured 8.9 (Afanas'ev and Stesmans, 2000), and MgO's barriers on GaN are 2.3 eV for holes and 0.1 for electrons, against a measured 1.2 and 2.8 (Supardan and colleagues, 2019)."], "against_photoemission": "This very pair wasn't compared. In the check's SiO₂ on 4H-SiC, the insulator's conduction edge over the channel's valence edge is 0.13 eV above one group's measured value, and the barrier for holes is 0.88 eV above one group's measured value. Nitrogen moves the valence edge, and this design may miss by another amount.", "quench_ps": 13.8, "partly_crystallised": false, "strongest_bragg_peak_of_the_cations": 0.321, "barriers_ev": {"electrons": 2.952, "holes": 1.132}, "r2scan_gap_at_one_k_point_ev": 0.008, "largest_force_left_ev_angstrom": 0.064, "structure_from_learned_potential": {"lattice_angstrom": [[9.228, 5.328, 0.0], [-9.228, 5.328, 0.0], [0.0, 0.0, 45.653]], "sites_fractional": [["Si", 0.0073, 0.5115, 0.5968], ["Si", 0.1729, 0.8379, 0.6018], ["Si", 0.0051, 0.0142, 0.6026], ["Si", 0.1741, 0.3387, 0.601], ["Si", 0.3379, 0.668, 0.5988], ["Si", 0.3412, 0.1714, 0.6027], ["Si", 0.5049, 0.5066, 0.5988], ["Si", 0.6673, 0.8434, 0.602], ["Si", 0.5071, 0.0063, 0.601], ["Si", 0.6751, 0.3448, 0.6], ["Si", 0.8349, 0.6739, 0.5978], ["Si", 0.8391, 0.1829, 0.5992], ["C", 0.1747, 0.675, 0.5857], ["C", 0.3387, 0.0059, 0.5879], ["C", 0.174, 0.1719, 0.5878], ["C", 0.3374, 0.5013, 0.5857], ["C", 0.502, 0.8381, 0.5864], ["C", 0.5047, 0.3389, 0.5876], ["C", 0.6671, 0.6757, 0.5861], ["C", 0.8367, 0.0093, 0.5882], ["C", 0.6697, 0.1752, 0.5861], ["C", 0.8378, 0.508, 0.5842], ["C", 0.0052, 0.8434, 0.5886], ["C", 0.0099, 0.3419, 0.5856], ["Si", 0.1683, 0.6686, 0.5446], ["Si", 0.3342, 0.0011, 0.5459], ["Si", 0.168, 0.1673, 0.5457], ["Si", 0.3337, 0.4995, 0.5446], ["Si", 0.5004, 0.8342, 0.5452], ["Si", 0.5005, 0.3337, 0.5454], ["Si", 0.6659, 0.6684, 0.5448], ["Si", 0.8338, 0.0013, 0.5458], ["Si", 0.6669, 0.1681, 0.545], ["Si", 0.8335, 0.5007, 0.544], ["Si", 0.0015, 0.8359, 0.5459], ["Si", 0.002, 0.3343, 0.5447], ["C", 0.1667, 0.5, 0.5315], ["C", 0.3333, 0.8333, 0.5315], ["C", 0.1667, 1.0, 0.5315], ["C", 0.3333, 0.3333, 0.5315], ["C", 0.5, 0.6667, 0.5315], ["C", 0.5, 0.1667, 0.5315], ["C", 0.6667, 0.5, 0.5315], ["C", 0.8333, 0.8333, 0.5315], ["C", 0.6667, 1.0, 0.5315], ["C", 0.8333, 0.3333, 0.5315], ["C", 0.0, 0.6667, 0.5315], ["C", 0.0, 0.1667, 0.5315], ["Si", 0.1667, 0.5, 0.49], ["Si", 0.3333, 0.8333, 0.49], ["Si", 0.1667, 1.0, 0.49], ["Si", 0.3333, 0.3333, 0.49], ["Si", 0.5, 0.6667, 0.49], ["Si", 0.5, 0.1667, 0.49], ["Si", 0.6667, 0.5, 0.49], ["Si", 0.8333, 0.8333, 0.49], ["Si", 0.6667, 1.0, 0.49], ["Si", 0.8333, 0.3333, 0.49], ["Si", 0.0, 0.6667, 0.49], ["Si", 0.0, 0.1667, 0.49], ["C", 0.1667, 0.6667, 0.4762], ["C", 0.3333, 0.0, 0.4762], ["C", 0.1667, 0.1667, 0.4762], ["C", 0.3333, 0.5, 0.4762], ["C", 0.5, 0.8333, 0.4762], ["C", 0.5, 0.3333, 0.4762], ["C", 0.6667, 0.6667, 0.4762], ["C", 0.8333, 0.0, 0.4762], ["C", 0.6667, 0.1667, 0.4762], ["C", 0.8333, 0.5, 0.4762], ["C", 0.0, 0.8333, 0.4762], ["C", 0.0, 0.3333, 0.4762], ["Si", 0.1667, 0.6667, 0.4348], ["Si", 0.3333, 0.0, 0.4348], ["Si", 0.1667, 0.1667, 0.4348], ["Si", 0.3333, 0.5, 0.4348], ["Si", 0.5, 0.8333, 0.4348], ["Si", 0.5, 0.3333, 0.4348], ["Si", 0.6667, 0.6667, 0.4348], ["Si", 0.8333, 0.0, 0.4348], ["Si", 0.6667, 0.1667, 0.4348], ["Si", 0.8333, 0.5, 0.4348], ["Si", 0.0, 0.8333, 0.4348], ["Si", 0.0, 0.3333, 0.4348], ["C", 1.0, 0.5, 0.4212], ["C", 0.1667, 0.8333, 0.4212], ["C", 0.0, 0.0, 0.4212], ["C", 0.1667, 0.3333, 0.4212], ["C", 0.3333, 0.6667, 0.4212], ["C", 0.3333, 0.1667, 0.4212], ["C", 0.5, 0.5, 0.4212], ["C", 0.6667, 0.8333, 0.4212], ["C", 0.5, 1.0, 0.4212], ["C", 0.6667, 0.3333, 0.4212], ["C", 0.8333, 0.6667, 0.4212], ["C", 0.8333, 0.1667, 0.4212], ["Si", 1.0, 0.5, 0.3797], ["Si", 0.1667, 0.8333, 0.3797], ["Si", 0.0, 0.0, 0.3797], ["Si", 0.1667, 0.3333, 0.3797], ["Si", 0.3333, 0.6667, 0.3797], ["Si", 0.3333, 0.1667, 0.3797], ["Si", 0.5, 0.5, 0.3797], ["Si", 0.6667, 0.8333, 0.3797], ["Si", 0.5, 1.0, 0.3797], ["Si", 0.6667, 0.3333, 0.3797], ["Si", 0.8333, 0.6667, 0.3797], ["Si", 0.8333, 0.1667, 0.3797], ["C", 0.1667, 0.6667, 0.3659], ["C", 0.3333, 0.0, 0.3659], ["C", 0.1667, 0.1667, 0.3659], ["C", 0.3333, 0.5, 0.3659], ["C", 0.5, 0.8333, 0.3659], ["C", 0.5, 0.3333, 0.3659], ["C", 0.6667, 0.6667, 0.3659], ["C", 0.8333, 0.0, 0.3659], ["C", 0.6667, 0.1667, 0.3659], ["C", 0.8333, 0.5, 0.3659], ["C", 0.0, 0.8333, 0.3659], ["C", 0.0, 0.3333, 0.3659], ["H", 0.1667, 0.6667, 0.3424], ["H", 0.3333, 0.0, 0.3424], ["H", 0.1667, 0.1667, 0.3424], ["H", 0.3333, 0.5, 0.3424], ["H", 0.5, 0.8333, 0.3424], ["H", 0.5, 0.3333, 0.3424], ["H", 0.6667, 0.6667, 0.3424], ["H", 0.8333, 0.0, 0.3424], ["H", 0.6667, 0.1667, 0.3424], ["H", 0.8333, 0.5, 0.3424], ["H", 0.0, 0.8333, 0.3424], ["H", 0.0, 0.3333, 0.3424], ["Si", 0.9961, 0.5011, 0.0021], ["Si", 0.1592, 0.8316, 0.0021], ["Si", 0.9988, 0.0, 0.0007], ["Si", 0.1479, 0.3186, 0.9994], ["Si", 0.3237, 0.6662, 0.9986], ["Si", 0.3237, 0.1645, 0.999], ["Si", 0.4996, 0.5009, 0.9998], ["Si", 0.6574, 0.8241, 0.9997], ["Si", 0.4859, 0.9935, 0.9993], ["Si", 0.6758, 0.3332, 0.996], ["Si", 0.8315, 0.6667, 0.0029], ["Si", 0.8128, 0.1469, 0.9965], ["C", 0.163, 0.6657, 0.0153], ["C", 0.3269, 0.9997, 0.014], ["C", 0.163, 0.1655, 0.0157], ["C", 0.3244, 0.4953, 0.0108], ["C", 0.493, 0.8296, 0.0138], ["C", 0.5012, 0.3316, 0.0104], ["C", 0.6626, 0.6643, 0.015], ["C", 0.8264, 0.9935, 0.0129], ["C", 0.6575, 0.1606, 0.0121], ["C", 0.8287, 0.4976, 0.0146], ["C", 0.9961, 0.833, 0.0161], ["C", 0.9851, 0.3253, 0.0124], ["Si", 0.1667, 0.6668, 0.0558], ["Si", 0.3327, 0.0005, 0.0551], ["Si", 0.1663, 0.1665, 0.0557], ["Si", 0.3315, 0.4992, 0.0539], ["Si", 0.4988, 0.8327, 0.0548], ["Si", 0.501, 0.3329, 0.0537], ["Si", 0.6661, 0.6669, 0.0557], ["Si", 0.832, 0.9993, 0.0545], ["Si", 0.6653, 0.1658, 0.054], ["Si", 0.8319, 0.4988, 0.0554], ["Si", 0.9998, 0.8338, 0.0561], ["Si", 0.9964, 0.3306, 0.0544], ["C", 0.1667, 0.5, 0.0688], ["C", 0.3333, 0.8333, 0.0688], ["C", 0.1667, 1.0, 0.0688], ["C", 0.3333, 0.3333, 0.0688], ["C", 0.5, 0.6667, 0.0688], ["C", 0.5, 0.1667, 0.0688], ["C", 0.6667, 0.5, 0.0688], ["C", 0.8333, 0.8333, 0.0688], ["C", 0.6667, 1.0, 0.0688], ["C", 0.8333, 0.3333, 0.0688], ["C", 0.0, 0.6667, 0.0688], ["C", 0.0, 0.1667, 0.0688], ["Si", 0.1667, 0.5, 0.1103], ["Si", 0.3333, 0.8333, 0.1103], ["Si", 0.1667, 1.0, 0.1103], ["Si", 0.3333, 0.3333, 0.1103], ["Si", 0.5, 0.6667, 0.1103], ["Si", 0.5, 0.1667, 0.1103], ["Si", 0.6667, 0.5, 0.1103], ["Si", 0.8333, 0.8333, 0.1103], ["Si", 0.6667, 1.0, 0.1103], ["Si", 0.8333, 0.3333, 0.1103], ["Si", 0.0, 0.6667, 0.1103], ["Si", 0.0, 0.1667, 0.1103], ["C", 0.1667, 0.6667, 0.1241], ["C", 0.3333, 0.0, 0.1241], ["C", 0.1667, 0.1667, 0.1241], ["C", 0.3333, 0.5, 0.1241], ["C", 0.5, 0.8333, 0.1241], ["C", 0.5, 0.3333, 0.1241], ["C", 0.6667, 0.6667, 0.1241], ["C", 0.8333, 0.0, 0.1241], ["C", 0.6667, 0.1667, 0.1241], ["C", 0.8333, 0.5, 0.1241], ["C", 0.0, 0.8333, 0.1241], ["C", 0.0, 0.3333, 0.1241], ["Si", 0.1667, 0.6667, 0.1655], ["Si", 0.3333, 0.0, 0.1655], ["Si", 0.1667, 0.1667, 0.1655], ["Si", 0.3333, 0.5, 0.1655], ["Si", 0.5, 0.8333, 0.1655], ["Si", 0.5, 0.3333, 0.1655], ["Si", 0.6667, 0.6667, 0.1655], ["Si", 0.8333, 0.0, 0.1655], ["Si", 0.6667, 0.1667, 0.1655], ["Si", 0.8333, 0.5, 0.1655], ["Si", 0.0, 0.8333, 0.1655], ["Si", 0.0, 0.3333, 0.1655], ["C", 1.0, 0.5, 0.1791], ["C", 0.1667, 0.8333, 0.1791], ["C", 0.0, 0.0, 0.1791], ["C", 0.1667, 0.3333, 0.1791], ["C", 0.3333, 0.6667, 0.1791], ["C", 0.3333, 0.1667, 0.1791], ["C", 0.5, 0.5, 0.1791], ["C", 0.6667, 0.8333, 0.1791], ["C", 0.5, 1.0, 0.1791], ["C", 0.6667, 0.3333, 0.1791], ["C", 0.8333, 0.6667, 0.1791], ["C", 0.8333, 0.1667, 0.1791], ["Si", 1.0, 0.5, 0.2206], ["Si", 0.1667, 0.8333, 0.2206], ["Si", 0.0, 0.0, 0.2206], ["Si", 0.1667, 0.3333, 0.2206], ["Si", 0.3333, 0.6667, 0.2206], ["Si", 0.3333, 0.1667, 0.2206], ["Si", 0.5, 0.5, 0.2206], ["Si", 0.6667, 0.8333, 0.2206], ["Si", 0.5, 1.0, 0.2206], ["Si", 0.6667, 0.3333, 0.2206], ["Si", 0.8333, 0.6667, 0.2206], ["Si", 0.8333, 0.1667, 0.2206], ["C", 0.1667, 0.6667, 0.2344], ["C", 0.3333, 0.0, 0.2344], ["C", 0.1667, 0.1667, 0.2344], ["C", 0.3333, 0.5, 0.2344], ["C", 0.5, 0.8333, 0.2344], ["C", 0.5, 0.3333, 0.2344], ["C", 0.6667, 0.6667, 0.2344], ["C", 0.8333, 0.0, 0.2344], ["C", 0.6667, 0.1667, 0.2344], ["C", 0.8333, 0.5, 0.2344], ["C", 0.0, 0.8333, 0.2344], ["C", 0.0, 0.3333, 0.2344], ["H", 0.1667, 0.6667, 0.2579], ["H", 0.3333, 0.0, 0.2579], ["H", 0.1667, 0.1667, 0.2579], ["H", 0.3333, 0.5, 0.2579], ["H", 0.5, 0.8333, 0.2579], ["H", 0.5, 0.3333, 0.2579], ["H", 0.6667, 0.6667, 0.2579], ["H", 0.8333, 0.0, 0.2579], ["H", 0.6667, 0.1667, 0.2579], ["H", 0.8333, 0.5, 0.2579], ["H", 0.0, 0.8333, 0.2579], ["H", 0.0, 0.3333, 0.2579], ["Si", 0.6075, 0.2708, 0.7215], ["Si", 0.1844, 0.375, 0.811], ["O", 0.9788, 0.9082, 0.7867], ["N", 0.0009, 0.1936, 0.6929], ["O", 0.5092, 0.505, 0.6379], ["N", 0.0167, 0.9948, 0.964], ["O", 0.5291, 0.5359, 0.9649], ["N", 0.4609, 0.8272, 0.6824], ["O", 0.0929, 0.2577, 0.9665], ["O", 0.7979, 0.7293, 0.7272], ["N", 0.7302, 0.3467, 0.9593], ["Si", 0.2915, 0.8205, 0.948], ["O", 0.218, 0.7136, 0.7788], ["Si", 0.5718, 0.8933, 0.8424], ["N", 0.005, 0.8235, 0.6798], ["N", 0.6244, 0.8019, 0.9616], ["Si", 0.0894, 0.1517, 0.837], ["O", 0.7291, 0.0651, 0.6766], ["O", 0.5319, 0.5498, 0.734], ["O", 0.1155, 0.0878, 0.9125], ["O", 0.514, 0.261, 0.8523], ["N", 0.5417, 0.9005, 0.9117], ["Si", 0.1284, 0.2018, 0.7167], ["O", 0.5124, 0.2549, 0.6899], ["O", 0.5224, 0.3534, 0.9205], ["Si", 0.3785, 0.5195, 0.7239], ["O", 0.2764, 0.3387, 0.9325], ["B", 0.562, 0.6585, 0.9484], ["Si", 0.6901, 0.5837, 0.7474], ["N", 0.2409, 0.7944, 0.9105], ["Si", 0.8735, 0.7002, 0.6997], ["Si", 0.1572, 0.8242, 0.6728], ["Si", 0.5163, 0.036, 0.8934], ["O", 0.1831, 0.8295, 0.6365], ["O", 0.7153, 0.5728, 0.6828], ["Si", 0.0994, 0.0647, 0.7757], ["O", 0.4276, 0.9822, 0.7845], ["O", 0.0732, 0.4924, 0.7348], ["Si", 0.3592, 0.1458, 0.6743], ["Si", 0.4831, 0.7248, 0.8952], ["N", 0.1839, 0.6829, 0.687], ["N", 0.3607, 0.0575, 0.8924], ["O", 0.6388, 0.1887, 0.9075], ["O", 0.8753, 0.9347, 0.8802], ["O", 0.794, 0.8063, 0.8281], ["O", 0.7289, 0.2165, 0.7193], ["Si", 0.3331, 0.8338, 0.8017], ["O", 0.3408, 0.6126, 0.7464], ["O", 0.343, 0.6361, 0.6337], ["N", 0.7013, 0.3784, 0.6381], ["O", 0.806, 0.4715, 0.9128], ["Si", 0.4173, 0.1201, 0.7735], ["N", 0.1956, 0.3452, 0.6401], ["B", 0.5146, 0.2642, 0.8238], ["O", 0.0528, 0.0903, 0.7427], ["Si", 0.0908, 0.1885, 0.6615], ["Si", 0.6074, 0.9462, 0.9475], ["O", 0.521, 0.9946, 0.8595], ["N", 0.5058, 0.2607, 0.7959], ["O", 0.2234, 0.1305, 0.8491], ["Si", 0.1616, 0.1702, 0.9462], ["O", 0.6766, 0.4273, 0.7359], ["O", 0.2994, 0.9817, 0.6823], ["O", 0.9608, 0.7062, 0.8232], ["Si", 0.0336, 0.5412, 0.7038], ["O", 0.2404, 0.8447, 0.8285], ["O", 0.2171, 0.1782, 0.6848], ["N", 0.4628, 0.9641, 0.9613], ["O", 0.804, 0.6624, 0.6325], ["N", 0.9179, 0.3854, 0.6824], ["N", 0.1276, 0.1986, 0.8002], ["N", 0.7409, 0.6229, 0.7814], ["O", 0.0091, 0.5248, 0.967], ["O", 0.6572, 0.857, 0.6374], ["O", 0.8503, 0.2324, 0.6335], ["O", 0.343, 0.4941, 0.8256], ["Si", 0.6806, 0.5237, 0.6502], ["O", 0.1316, 0.4448, 0.7864], ["Si", 0.1604, 0.6183, 0.8939], ["O", 0.5292, 0.0108, 0.6361], ["O", 0.4774, 0.1508, 0.7405], ["Si", 0.3385, 0.5074, 0.6537], ["Si", 0.6562, 0.3305, 0.9252], ["O", 0.7421, 0.0083, 0.8368], ["Si", 0.0883, 0.7615, 0.8467], ["N", 0.1076, 0.8783, 0.875], ["B", 0.3326, 0.7025, 0.6863], ["Si", 0.4223, 0.427, 0.9146], ["Si", 0.8608, 0.7499, 0.8022], ["Si", 0.8636, 0.3806, 0.6481], ["O", 0.014, 0.0567, 0.638], ["N", 0.1511, 0.8293, 0.9643], ["N", 0.5172, 0.6187, 0.9185], ["Si", 0.8381, 0.2074, 0.695], ["O", 0.8535, 0.6874, 0.9676], ["O", 0.946, 0.8028, 0.9202], ["O", 0.2987, 0.1629, 0.9639], ["N", 0.3721, 0.3709, 0.8791], ["O", 0.9301, 0.5985, 0.7143], ["O", 0.7562, 0.0879, 0.9617], ["Si", 0.2859, 0.4491, 0.8606], ["B", 0.2364, 0.9122, 0.8929], ["Si", 0.5887, 0.9338, 0.6603], ["O", 0.2473, 0.0648, 0.7702], ["O", 0.355, 0.1761, 0.6389], ["Si", 0.188, 0.569, 0.7616], ["O", 0.0466, 0.4936, 0.9163], ["N", 0.3424, 0.5547, 0.6885], ["Si", 0.0089, 0.9314, 0.8962], ["N", 0.1153, 0.3206, 0.8471], ["O", 0.2608, 0.3469, 0.7295], ["O", 0.5672, 0.7698, 0.8641], ["O", 0.08, 0.6237, 0.8642], ["O", 0.999, 0.5178, 0.6321], ["Si", 0.9107, 0.4661, 0.9383], ["Si", 0.8594, 0.9579, 0.845], ["Si", 0.3599, 0.2029, 0.8712], ["O", 0.3047, 0.6829, 0.9628], ["O", 0.4607, 0.8102, 0.8159], ["N", 0.3034, 0.5941, 0.8833], ["Si", 0.9945, 0.8325, 0.9537]]}, "structure_after_r2scan": {"lattice_angstrom": [[9.228, 5.328, 0.0], [-9.228, 5.328, 0.0], [0.0, 0.0, 45.653]], "sites_fractional": [["Si", 0.0072, 0.509, 0.5972], ["Si", 0.1729, 0.835, 0.6018], ["Si", 0.0059, 0.0112, 0.6022], ["Si", 0.1744, 0.3362, 0.6009], ["Si", 0.3382, 0.6656, 0.599], ["Si", 0.3417, 0.1684, 0.6026], ["Si", 0.5058, 0.5045, 0.5987], ["Si", 0.6679, 0.8403, 0.6016], ["Si", 0.5069, 0.0028, 0.601], ["Si", 0.6753, 0.3418, 0.6], ["Si", 0.8355, 0.6718, 0.598], ["Si", 0.8393, 0.1801, 0.5993], ["C", 0.1747, 0.6723, 0.5859], ["C", 0.3389, 0.0032, 0.588], ["C", 0.1748, 0.17, 0.5877], ["C", 0.3382, 0.4996, 0.5857], ["C", 0.5021, 0.8354, 0.5864], ["C", 0.5049, 0.3367, 0.5876], ["C", 0.6681, 0.6736, 0.586], ["C", 0.8373, 0.0073, 0.5882], ["C", 0.6694, 0.172, 0.5863], ["C", 0.8383, 0.5062, 0.5844], ["C", 0.0056, 0.8411, 0.5886], ["C", 0.0099, 0.3399, 0.5857], ["Si", 0.1684, 0.6681, 0.5448], ["Si", 0.3342, 0.0005, 0.5459], ["Si", 0.1682, 0.1669, 0.5457], ["Si", 0.3339, 0.4992, 0.5446], ["Si", 0.5001, 0.8336, 0.5452], ["Si", 0.5005, 0.3333, 0.5454], ["Si", 0.666, 0.668, 0.5448], ["Si", 0.8338, 0.0011, 0.5458], ["Si", 0.6667, 0.1676, 0.5451], ["Si", 0.8337, 0.5006, 0.5442], ["Si", 0.0014, 0.8353, 0.5459], ["Si", 0.0022, 0.3341, 0.5448], ["C", 0.1667, 0.5, 0.5315], ["C", 0.3333, 0.8333, 0.5315], ["C", 0.1667, 1.0, 0.5315], ["C", 0.3333, 0.3333, 0.5315], ["C", 0.5, 0.6667, 0.5315], ["C", 0.5, 0.1667, 0.5315], ["C", 0.6667, 0.5, 0.5315], ["C", 0.8333, 0.8333, 0.5315], ["C", 0.6667, 1.0, 0.5315], ["C", 0.8333, 0.3333, 0.5315], ["C", 0.0, 0.6667, 0.5315], ["C", 0.0, 0.1667, 0.5315], ["Si", 0.1667, 0.5, 0.49], ["Si", 0.3333, 0.8333, 0.49], ["Si", 0.1667, 1.0, 0.49], ["Si", 0.3333, 0.3333, 0.49], ["Si", 0.5, 0.6667, 0.49], ["Si", 0.5, 0.1667, 0.49], ["Si", 0.6667, 0.5, 0.49], ["Si", 0.8333, 0.8333, 0.49], ["Si", 0.6667, 1.0, 0.49], ["Si", 0.8333, 0.3333, 0.49], ["Si", 0.0, 0.6667, 0.49], ["Si", 0.0, 0.1667, 0.49], ["C", 0.1667, 0.6667, 0.4762], ["C", 0.3333, 0.0, 0.4762], ["C", 0.1667, 0.1667, 0.4762], ["C", 0.3333, 0.5, 0.4762], ["C", 0.5, 0.8333, 0.4762], ["C", 0.5, 0.3333, 0.4762], ["C", 0.6667, 0.6667, 0.4762], ["C", 0.8333, 0.0, 0.4762], ["C", 0.6667, 0.1667, 0.4762], ["C", 0.8333, 0.5, 0.4762], ["C", 0.0, 0.8333, 0.4762], ["C", 0.0, 0.3333, 0.4762], ["Si", 0.1667, 0.6667, 0.4348], ["Si", 0.3333, 0.0, 0.4348], ["Si", 0.1667, 0.1667, 0.4348], ["Si", 0.3333, 0.5, 0.4348], ["Si", 0.5, 0.8333, 0.4348], ["Si", 0.5, 0.3333, 0.4348], ["Si", 0.6667, 0.6667, 0.4348], ["Si", 0.8333, 0.0, 0.4348], ["Si", 0.6667, 0.1667, 0.4348], ["Si", 0.8333, 0.5, 0.4348], ["Si", 0.0, 0.8333, 0.4348], ["Si", 0.0, 0.3333, 0.4348], ["C", 1.0, 0.5, 0.4212], ["C", 0.1667, 0.8333, 0.4212], ["C", 0.0, 0.0, 0.4212], ["C", 0.1667, 0.3333, 0.4212], ["C", 0.3333, 0.6667, 0.4212], ["C", 0.3333, 0.1667, 0.4212], ["C", 0.5, 0.5, 0.4212], ["C", 0.6667, 0.8333, 0.4212], ["C", 0.5, 1.0, 0.4212], ["C", 0.6667, 0.3333, 0.4212], ["C", 0.8333, 0.6667, 0.4212], ["C", 0.8333, 0.1667, 0.4212], ["Si", 1.0, 0.5, 0.3797], ["Si", 0.1667, 0.8333, 0.3797], ["Si", 0.0, 0.0, 0.3797], ["Si", 0.1667, 0.3333, 0.3797], ["Si", 0.3333, 0.6667, 0.3797], ["Si", 0.3333, 0.1667, 0.3797], ["Si", 0.5, 0.5, 0.3797], ["Si", 0.6667, 0.8333, 0.3797], ["Si", 0.5, 1.0, 0.3797], ["Si", 0.6667, 0.3333, 0.3797], ["Si", 0.8333, 0.6667, 0.3797], ["Si", 0.8333, 0.1667, 0.3797], ["C", 0.1667, 0.6667, 0.3659], ["C", 0.3333, 0.0, 0.3659], ["C", 0.1667, 0.1667, 0.3659], ["C", 0.3333, 0.5, 0.3659], ["C", 0.5, 0.8333, 0.3659], ["C", 0.5, 0.3333, 0.3659], ["C", 0.6667, 0.6667, 0.3659], ["C", 0.8333, 0.0, 0.3659], ["C", 0.6667, 0.1667, 0.3659], ["C", 0.8333, 0.5, 0.3659], ["C", 0.0, 0.8333, 0.3659], ["C", 0.0, 0.3333, 0.3659], ["H", 0.1667, 0.6667, 0.3424], ["H", 0.3333, 0.0, 0.3424], ["H", 0.1667, 0.1667, 0.3424], ["H", 0.3333, 0.5, 0.3424], ["H", 0.5, 0.8333, 0.3424], ["H", 0.5, 0.3333, 0.3424], ["H", 0.6667, 0.6667, 0.3424], ["H", 0.8333, 0.0, 0.3424], ["H", 0.6667, 0.1667, 0.3424], ["H", 0.8333, 0.5, 0.3424], ["H", 0.0, 0.8333, 0.3424], ["H", 0.0, 0.3333, 0.3424], ["Si", 0.9968, 0.4992, 0.0019], ["Si", 0.1603, 0.829, 0.0022], ["Si", 0.9996, 0.9971, 0.001], ["Si", 0.1492, 0.3164, 0.9991], ["Si", 0.3242, 0.6626, 0.999], ["Si", 0.3251, 0.1623, 0.9993], ["Si", 0.4995, 0.4973, 0.9999], ["Si", 0.6568, 0.8199, 0.9996], ["Si", 0.4868, 0.9905, 0.999], ["Si", 0.6768, 0.3302, 0.9959], ["Si", 0.8307, 0.6634, 0.0029], ["Si", 0.8135, 0.1446, 0.9963], ["C", 0.1633, 0.6631, 0.0153], ["C", 0.3276, 0.9974, 0.0139], ["C", 0.1633, 0.1633, 0.0156], ["C", 0.3246, 0.492, 0.0108], ["C", 0.4935, 0.8271, 0.0138], ["C", 0.5011, 0.3285, 0.0106], ["C", 0.6624, 0.6609, 0.0151], ["C", 0.8264, 0.9905, 0.0128], ["C", 0.6578, 0.1577, 0.0121], ["C", 0.8292, 0.4954, 0.0144], ["C", 0.9962, 0.8296, 0.016], ["C", 0.9859, 0.3232, 0.0119], ["Si", 0.1667, 0.6665, 0.0557], ["Si", 0.3329, 0.0001, 0.055], ["Si", 0.1664, 0.1662, 0.0556], ["Si", 0.3314, 0.4986, 0.0539], ["Si", 0.4989, 0.8324, 0.0548], ["Si", 0.5012, 0.3324, 0.0537], ["Si", 0.6661, 0.6664, 0.0556], ["Si", 0.8322, 0.9988, 0.0546], ["Si", 0.6653, 0.1654, 0.054], ["Si", 0.8319, 0.4985, 0.0553], ["Si", 0.9999, 0.8335, 0.0561], ["Si", 0.9965, 0.3304, 0.0542], ["C", 0.1667, 0.5, 0.0688], ["C", 0.3333, 0.8333, 0.0688], ["C", 0.1667, 1.0, 0.0688], ["C", 0.3333, 0.3333, 0.0688], ["C", 0.5, 0.6667, 0.0688], ["C", 0.5, 0.1667, 0.0688], ["C", 0.6667, 0.5, 0.0688], ["C", 0.8333, 0.8333, 0.0688], ["C", 0.6667, 1.0, 0.0688], ["C", 0.8333, 0.3333, 0.0688], ["C", 0.0, 0.6667, 0.0688], ["C", 0.0, 0.1667, 0.0688], ["Si", 0.1667, 0.5, 0.1103], ["Si", 0.3333, 0.8333, 0.1103], ["Si", 0.1667, 1.0, 0.1103], ["Si", 0.3333, 0.3333, 0.1103], ["Si", 0.5, 0.6667, 0.1103], ["Si", 0.5, 0.1667, 0.1103], ["Si", 0.6667, 0.5, 0.1103], ["Si", 0.8333, 0.8333, 0.1103], ["Si", 0.6667, 1.0, 0.1103], ["Si", 0.8333, 0.3333, 0.1103], ["Si", 0.0, 0.6667, 0.1103], ["Si", 0.0, 0.1667, 0.1103], ["C", 0.1667, 0.6667, 0.1241], ["C", 0.3333, 0.0, 0.1241], ["C", 0.1667, 0.1667, 0.1241], ["C", 0.3333, 0.5, 0.1241], ["C", 0.5, 0.8333, 0.1241], ["C", 0.5, 0.3333, 0.1241], ["C", 0.6667, 0.6667, 0.1241], ["C", 0.8333, 0.0, 0.1241], ["C", 0.6667, 0.1667, 0.1241], ["C", 0.8333, 0.5, 0.1241], ["C", 0.0, 0.8333, 0.1241], ["C", 0.0, 0.3333, 0.1241], ["Si", 0.1667, 0.6667, 0.1655], ["Si", 0.3333, 0.0, 0.1655], ["Si", 0.1667, 0.1667, 0.1655], ["Si", 0.3333, 0.5, 0.1655], ["Si", 0.5, 0.8333, 0.1655], ["Si", 0.5, 0.3333, 0.1655], ["Si", 0.6667, 0.6667, 0.1655], ["Si", 0.8333, 0.0, 0.1655], ["Si", 0.6667, 0.1667, 0.1655], ["Si", 0.8333, 0.5, 0.1655], ["Si", 0.0, 0.8333, 0.1655], ["Si", 0.0, 0.3333, 0.1655], ["C", 1.0, 0.5, 0.1791], ["C", 0.1667, 0.8333, 0.1791], ["C", 0.0, 0.0, 0.1791], ["C", 0.1667, 0.3333, 0.1791], ["C", 0.3333, 0.6667, 0.1791], ["C", 0.3333, 0.1667, 0.1791], ["C", 0.5, 0.5, 0.1791], ["C", 0.6667, 0.8333, 0.1791], ["C", 0.5, 1.0, 0.1791], ["C", 0.6667, 0.3333, 0.1791], ["C", 0.8333, 0.6667, 0.1791], ["C", 0.8333, 0.1667, 0.1791], ["Si", 1.0, 0.5, 0.2206], ["Si", 0.1667, 0.8333, 0.2206], ["Si", 0.0, 0.0, 0.2206], ["Si", 0.1667, 0.3333, 0.2206], ["Si", 0.3333, 0.6667, 0.2206], ["Si", 0.3333, 0.1667, 0.2206], ["Si", 0.5, 0.5, 0.2206], ["Si", 0.6667, 0.8333, 0.2206], ["Si", 0.5, 1.0, 0.2206], ["Si", 0.6667, 0.3333, 0.2206], ["Si", 0.8333, 0.6667, 0.2206], ["Si", 0.8333, 0.1667, 0.2206], ["C", 0.1667, 0.6667, 0.2344], ["C", 0.3333, 0.0, 0.2344], ["C", 0.1667, 0.1667, 0.2344], ["C", 0.3333, 0.5, 0.2344], ["C", 0.5, 0.8333, 0.2344], ["C", 0.5, 0.3333, 0.2344], ["C", 0.6667, 0.6667, 0.2344], ["C", 0.8333, 0.0, 0.2344], ["C", 0.6667, 0.1667, 0.2344], ["C", 0.8333, 0.5, 0.2344], ["C", 0.0, 0.8333, 0.2344], ["C", 0.0, 0.3333, 0.2344], ["H", 0.1667, 0.6667, 0.2579], ["H", 0.3333, 0.0, 0.2579], ["H", 0.1667, 0.1667, 0.2579], ["H", 0.3333, 0.5, 0.2579], ["H", 0.5, 0.8333, 0.2579], ["H", 0.5, 0.3333, 0.2579], ["H", 0.6667, 0.6667, 0.2579], ["H", 0.8333, 0.0, 0.2579], ["H", 0.6667, 0.1667, 0.2579], ["H", 0.8333, 0.5, 0.2579], ["H", 0.0, 0.8333, 0.2579], ["H", 0.0, 0.3333, 0.2579], ["Si", 0.6101, 0.2546, 0.7217], ["Si", 0.1925, 0.3652, 0.8105], ["O", 0.9839, 0.8962, 0.786], ["N", 0.0037, 0.1865, 0.6922], ["O", 0.5107, 0.5021, 0.6383], ["N", 0.0215, 0.9905, 0.964], ["O", 0.5296, 0.5283, 0.9649], ["N", 0.4652, 0.8193, 0.6829], ["O", 0.0963, 0.2534, 0.966], ["O", 0.7941, 0.714, 0.7277], ["N", 0.7332, 0.3403, 0.9591], ["Si", 0.2929, 0.8141, 0.9479], ["O", 0.2313, 0.713, 0.7781], ["Si", 0.5794, 0.8839, 0.8418], ["N", 0.0076, 0.8151, 0.6809], ["N", 0.6239, 0.7942, 0.9615], ["Si", 0.0947, 0.1399, 0.836], ["O", 0.7306, 0.0579, 0.6759], ["O", 0.5292, 0.5258, 0.7343], ["O", 0.1216, 0.0786, 0.9125], ["O", 0.5161, 0.2471, 0.8502], ["N", 0.5436, 0.8905, 0.9113], ["Si", 0.1284, 0.1905, 0.7162], ["O", 0.5135, 0.2427, 0.6905], ["O", 0.5247, 0.3419, 0.9207], ["Si", 0.3805, 0.5082, 0.7238], ["O", 0.2794, 0.3329, 0.9315], ["B", 0.5643, 0.6507, 0.9483], ["Si", 0.6886, 0.5639, 0.7465], ["N", 0.2426, 0.7829, 0.9104], ["Si", 0.876, 0.6896, 0.7004], ["Si", 0.1589, 0.8163, 0.6727], ["Si", 0.5218, 0.0264, 0.8928], ["O", 0.1823, 0.824, 0.6365], ["O", 0.72, 0.563, 0.6832], ["Si", 0.1036, 0.0549, 0.7747], ["O", 0.4327, 0.9853, 0.7886], ["O", 0.0831, 0.4878, 0.7348], ["Si", 0.3617, 0.1371, 0.674], ["Si", 0.4869, 0.715, 0.8948], ["N", 0.188, 0.6757, 0.6868], ["N", 0.3651, 0.0453, 0.8913], ["O", 0.6422, 0.1785, 0.9073], ["O", 0.8828, 0.9287, 0.8797], ["O", 0.8053, 0.7898, 0.8289], ["O", 0.7331, 0.2036, 0.7193], ["Si", 0.3417, 0.8274, 0.8025], ["O", 0.3504, 0.6069, 0.746], ["O", 0.3441, 0.6323, 0.634], ["N", 0.7015, 0.3739, 0.6383], ["O", 0.81, 0.4598, 0.9121], ["Si", 0.42, 0.1158, 0.774], ["N", 0.1995, 0.3411, 0.6401], ["B", 0.5152, 0.2612, 0.822], ["O", 0.0527, 0.0775, 0.7418], ["Si", 0.0952, 0.1839, 0.6609], ["Si", 0.607, 0.9378, 0.9473], ["O", 0.5348, 0.9898, 0.8588], ["N", 0.5027, 0.2669, 0.794], ["O", 0.2273, 0.1175, 0.8483], ["Si", 0.1664, 0.1672, 0.9456], ["O", 0.6827, 0.4126, 0.7359], ["O", 0.3025, 0.973, 0.6821], ["O", 0.9707, 0.6905, 0.8219], ["Si", 0.0378, 0.5338, 0.7043], ["O", 0.247, 0.8257, 0.8302], ["O", 0.2187, 0.1688, 0.6844], ["N", 0.4633, 0.9576, 0.961], ["O", 0.8036, 0.659, 0.6328], ["N", 0.92, 0.3792, 0.6827], ["N", 0.1319, 0.1879, 0.7992], ["N", 0.7537, 0.617, 0.78], ["O", 0.0092, 0.5249, 0.9668], ["O", 0.6557, 0.8482, 0.6372], ["O", 0.8503, 0.2282, 0.6337], ["O", 0.3511, 0.483, 0.8253], ["Si", 0.6836, 0.519, 0.6504], ["O", 0.1447, 0.4415, 0.7863], ["Si", 0.1637, 0.6046, 0.8944], ["O", 0.5269, 0.0024, 0.6363], ["O", 0.4847, 0.1353, 0.7414], ["Si", 0.3432, 0.5035, 0.6532], ["Si", 0.6599, 0.3206, 0.9249], ["O", 0.7493, 0.9925, 0.8345], ["Si", 0.0921, 0.7446, 0.8471], ["N", 0.1102, 0.8652, 0.8746], ["B", 0.3347, 0.6948, 0.6864], ["Si", 0.4275, 0.4182, 0.914], ["Si", 0.8742, 0.7414, 0.8025], ["Si", 0.8637, 0.3761, 0.6485], ["O", 0.0168, 0.0511, 0.6379], ["N", 0.1523, 0.8254, 0.9641], ["N", 0.5224, 0.6102, 0.9182], ["Si", 0.8415, 0.1991, 0.6945], ["O", 0.8524, 0.6854, 0.9675], ["O", 0.949, 0.7964, 0.9198], ["O", 0.2998, 0.1582, 0.9641], ["N", 0.3783, 0.3597, 0.8785], ["O", 0.9374, 0.5938, 0.7157], ["O", 0.7547, 0.0802, 0.9619], ["Si", 0.2915, 0.4379, 0.8603], ["B", 0.2411, 0.9001, 0.8923], ["Si", 0.5906, 0.927, 0.6597], ["O", 0.2499, 0.0537, 0.7682], ["O", 0.3576, 0.1706, 0.639], ["Si", 0.1988, 0.5658, 0.7616], ["O", 0.0508, 0.4809, 0.917], ["N", 0.3505, 0.5513, 0.6884], ["Si", 0.0153, 0.924, 0.8958], ["N", 0.1218, 0.3091, 0.8462], ["O", 0.2594, 0.3369, 0.7289], ["O", 0.5726, 0.7607, 0.8639], ["O", 0.0784, 0.6065, 0.865], ["O", 0.9986, 0.5134, 0.6326], ["Si", 0.913, 0.456, 0.9382], ["Si", 0.8666, 0.9456, 0.8443], ["Si", 0.365, 0.1913, 0.8704], ["O", 0.3039, 0.6769, 0.9631], ["O", 0.4701, 0.8014, 0.8149], ["N", 0.3073, 0.5829, 0.8829], ["Si", 0.9953, 0.8254, 0.9534]]}, "definitions": "The barrier for holes is the channel's valence edge less the insulator's, and that for electrons is the insulator's conduction edge less the channel's. By our own rule, the glass's valence edge passes over one filled level for every 20 anions, which in oxides usually puts it 0.2 to 0.7 eV under the highest, and with nitrogen can put it further. Its conduction edge passes over up to as many empty levels that are spread over fewer than ten atoms.", "run_times": ["r²SCAN and HSE06 on the channel's crystal (8 atoms): 8 s on 16 vCPUs (Intel Xeon).", "melt, quench and vibrations of the glass with PET-MAD, 6 runs (121 atoms): 959 to 3,407 s each on 4 vCPUs (AMD EPYC, Intel Xeon).", "r²SCAN relaxation of the glass in the DFT code, 6 runs (121 atoms): 164 to 285 s each on 16 vCPUs (AMD EPYC, Intel Xeon).", "levels of the glass in the DFT code, once with HSE06 and twice with dielectric-dependent PBE0, 6 runs (121 atoms): 162 to 346 s each on 16 vCPUs (AMD EPYC, Intel Xeon).", "melt and quench of the insulator on the channel with PET-MAD, 10 runs (289 atoms): 600 to 1,843 s each on 16 vCPUs (Intel Xeon).", "r²SCAN relaxation of the stack in the DFT code, 10 runs (385 atoms): 162 to 666 s each on 16 vCPUs (AMD EPYC, Intel Xeon)."]}